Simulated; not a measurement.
{"fragment": "Hf(NH2)I4", "formula": "HfH2NI4", "face": "HfN(100)", "about": "Part of a network of reactions for the thermal atomic layer deposition of HfN on itself. The slab was cut from the crystal at rev-vdW-DF2's lattice (a = 4.529 Å), and is 6.9 Å thick, with its lowest 50% of atoms held and Hf and N outermost. In rev-vdW-DF2 it had the lowest surface energy of 6 endings with the film's own formula, of 6 low-index faces that aren't polar, each in its smallest cell. In rev-vdW-DF2's tests of this slab with Cl, CO and an adatom, a finer k-mesh than the energies' moved an energy of adsorption by up to 0.02 eV (1.1%), a wider cell (where the site was the same) by 0.01 eV (0.6%), and more held layers by 0.07 eV (3.0%), where the percentages are of those energies' mean size. Its low work function can bring the program's warning of density in the vacuum, but 7.5 Å more vacuum moved the energies of NH₃, NH₂ and Br by at most 0.001 eV (0.1% of their binding). Vibrations are taken on a rigid slab, so by the reduced mass the stretch of a bond to one of its N, other than H's, can be a quarter or more too low.", "method": "Plane-wave PAW DFT. rev-vdW-DF2 made the structures and vibrations, from starts that learned potentials proposed, and r²SCAN+rVV10, optB88-vdW and RPBE are single points on those structures. optB88-vdW is close kin to rev-vdW-DF2, so their agreement shows little, and RPBE has no dispersion, so it binds large fragments too weakly. A star marks what is adsorbed. Each fragment is alone in its cell on a clean face, where a film that grows is crowded and rough. Energies are electronic, with no zero-point energy unless they say so. The slab is Hf40N40, with its lowest 40 atoms held, in a cell of 1.03 nm² by 25 Å, with a dipole correction. Its k-mesh is 2×2 shifted for structures and 3×3 for energies, which are extrapolated from a Gaussian smearing of 0.2 eV. Each energy had a search for lower electronic states. rev-vdW-DF2's also tested for a magnet, and the other methods have spin only where it found one. Free molecules and solids were relaxed in rev-vdW-DF2 too, in cells and meshes of their own, and each method has one cutoff for them and the slab. Atoms count as bonded within 1.22 times the sum of their covalent radii plus 0.1 Å, and hollows of different stacking aren't told apart. Wavenumbers are with the slab held still, so by the reduced mass the stretch of a bond to one of its atoms is too low, by up to about half where that atom is much the lighter.", "search": "The learned potential PET-MAD relaxed 112 starts, which were made by docking it at random sites. It then tried 96 changes to the lowest. Another learned potential relaxed 144 more starts. DFT relaxed 2 of the proposed structures.", "known_errors": ["Against 9 binding energies of H, O and small molecules on Ru, Rh and Ir, derived from measurements, the mean absolute error was 0.33 eV (29% of the mean size) in rev-vdW-DF2, 0.49 (43%) in r²SCAN+rVV10, 0.33 (29%) in optB88-vdW and 0.29 (25%) in RPBE. In rev-vdW-DF2, all of them were too strong. RPBE's error is mostly that of NH₃ and two alkanes, which it binds too weakly or not at all. In rev-vdW-DF2, 7 differences between them of over 0.2 eV (0.61 on average) were 25% off, and 100% had the right sign. So rev-vdW-DF2 missed our pass mark (0.2 eV and 25%, with differences under 50% off and 85% right in sign). Trends between faces are barely tested. No measured case had a halogen, a precursor or a large ligand, or was on Mo or a compound.", "In all 26 whole reactions that were checked against tabulated enthalpies (of metal halides, carbonyls and RuO₄), all four methods put the way from the gaseous precursor to the film too far uphill, by a mean 1.6 to 1.9 eV a molecule (47% to 57% of the mean size). Their spread doesn't show this error, and how it's shared among the steps is unknown.", "A random 75 early fragments were searched again, about three times as hard and from another seed. In rev-vdW-DF2 that found a state over 0.1 eV lower (3% of a mean formation energy) in 6 of them, by at most 0.8 eV. The larger ones among them had had about 50 to 65 starts on PET-MAD, where later ones have 112."], "first_starts_that_became_something_else_on_PET-MAD": {"Hf(NH2)I3* + I*": 9, "Hf(NH2)I2* + 2 I*": 1}, "formation_energy_eV": {"reaction": "Hf(solid) + 4 HI(g) + NH3(g) → Hf(NH2)I4* + 2.5 H2(g)", "rev-vdW-DF2": -10.82, "r²SCAN+rVV10": -12.02, "optB88-vdW": -11.36, "RPBE": -8.52, "range": "3.50 eV, 33% of their mean size (1.20 eV without RPBE)", "signs": "agree"}, "in_rev-vdW-DF2": {"bonded": "Hf to 4 Hf and 1 N; I to 1 Hf (×3); N to 1 Hf", "bonds_to_the_slab_Å": {"Hf1–N(s)": [2.29], "Hf1–Hf(s)": [3.28, 3.36, 3.36, 3.39], "I2–Hf(s)": [2.9], "I4–Hf(s)": [2.9], "I5–Hf(s)": [2.94], "N6–Hf(s)": [2.23]}, "own_bonds_Å": {"Hf1–I2": 2.91, "Hf1–I3": 2.87, "Hf1–I4": 2.91, "Hf1–I5": 2.96, "Hf1–N6": 2.2, "N6–H7": 1.03, "N6–H8": 1.03}, "bader_charge_e": -1.08, "bader_charges_e": {"Hf1": 1.86, "I2": -0.57, "I3": -0.6, "I4": -0.57, "I5": -0.6, "N6": -1.33, "H7": 0.36, "H8": 0.36}, "work_function_eV": {"clean": 2.87, "with_it": 4.76}, "d_band_centre_of_the_bonded_atoms_when_clean_eV": 1.44, "largest_move_of_a_slab_atom_Å": 0.18, "wavenumbers_cm-1": "27 32 33 35 51 68 74 85 98 103 112 121 125 134 149 153 409 452 482 641 724 1487 3339 3401", "poses_and_their_eV_above_it_on_the_structures_mesh": [["Hf to 4 Hf and 1 N; I to 1 Hf (×3); N to 1 Hf", 0.0], ["Hf to 4 Hf and 1 N; I to 1 Hf (×4)", 0.53]], "structure_Å": "Hf1 0.00 0.00 2.44; I2 -1.29 -2.58 2.83; I3 -0.34 0.17 5.28; I4 1.28 2.58 2.83; I5 2.62 -1.30 2.87; N6 -1.97 0.98 2.26; H7 -2.68 0.43 2.75; H8 -1.94 1.88 2.75; Hf(s) -0.97 -2.08 -0.01; Hf(s) 1.08 2.02 -0.01; Hf(s) -1.99 0.99 0.03; Hf(s) 2.10 -1.05 0.00; N(s) 0.05 -0.02 0.16"}, "run_times": ["a search for a fragment's poses with the learned potential PET-MAD (88 atoms): 290 s on 16 vCPUs (Intel Xeon).", "relaxations with a learned potential, and not DFT (88 atoms): 16 s on one shared H100.", "rev-vdW-DF2 relaxation of a slab, 3 runs (80 to 88 atoms): 41 to 247 s each on 16 vCPUs (AMD EPYC).", "rev-vdW-DF2 single point on a slab, with a search for lower electronic states, 3 runs (80 to 88 atoms): 50 to 641 s each on 16 vCPUs (AMD EPYC, Intel Xeon).", "r²SCAN+rVV10 single point on a slab, with a search for lower electronic states, 2 runs (80 to 88 atoms): 185 to 482 s each on 16 vCPUs (AMD EPYC, Intel Xeon).", "optB88-vdW single point on a slab, with a search for lower electronic states, 2 runs (80 to 88 atoms): 68 to 262 s each on 16 vCPUs (AMD EPYC, Intel Xeon).", "RPBE single point on a slab, with a search for lower electronic states, 2 runs (80 to 88 atoms): 60 to 176 s each on 16 vCPUs (AMD EPYC, Intel Xeon).", "rev-vdW-DF2 force constants of an adsorbate by finite differences in the DFT code, 2 runs (88 atoms): 604 to 802 s each on 16 vCPUs (AMD EPYC, Intel Xeon)."]}